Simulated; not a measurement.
{"formula": "Lu(CH3ON)2(HCO2)3", "space_group": "C2", "property": "second-order optical susceptibility", "method": {"name": "r²SCAN perturbation theory to third order, for the electrons at low frequency with the ions held", "program": "The DFT code, with our own scripts for the figures over directions", "known_error": "In our tests on 17 crystals with gaps over 1.5 eV in r²SCAN, a main entry was typically 15% from the one measured with infrared light and at worst 3 times it, in NaNO₂, and small entries were far rougher."}, "notes": ["The response has local fields but no excitons, and keeps r²SCAN's own gap, which is about 5.1 eV on its k-mesh, though a mesh can miss the band edges.", "d is half of χ⁽²⁾, in Voigt's notation with x along a, y along b and z normal to both. Symmetry, and Kleinman's at low frequency, gives the entries that aren't listed, and all change sign in the inverted crystal.", "A powder's d is Kurtz and Perry's root mean square over orientations, which ignores phase matching. The largest d is a size, without its sign.", "Miller's ratio is the powder's d over the cube of the mean linear susceptibility.", "The groups that contain hydrogen are held in one orientation here. In a real crystal such groups often turn or are disordered, which can average their share of the effect away.", "A direction in square brackets is a lattice vector's.", "The remaining notes are on the crystal's structure and ground state.", "Another structure of this formula may hold other molecules, as an isomer does, and then isn't a form of the same compound.", "The gap in r²SCAN is typically 20 to 30% too narrow, by our tests."], "caution": "The crystal's structure or ground state is in some doubt; see the notes after the results.", "values": {"powder_d_pm_per_V": 0.24, "largest_d_with_pump_and_harmonic_polarised_alike_pm_per_V": 0.37, "light_polarised_for_that_d": "along [110]", "d_pm_per_V": {"d16": 0.34, "d23": 0.15, "d22": -0.12, "d14": 0.0}, "refractive_indices_for_light_polarised": {"at θ = 71° from z and φ = 180° from x": 1.581, "along b": 1.62, "at θ = 19° from z and φ = 0° from x": 1.627}, "miller_ratio_pm_per_V": 0.06}, "structure": {"cell": {"a": 11.142, "b": 7.02, "c": 6.472, "beta": 108.87}, "sites": [["N", "4c", 0.151, 0, 0.9665], ["H", "2a", 0, 0.3938, 0], ["H", "4c", 0.0089, 0.0236, 0.6787], ["H", "4c", 0.1245, 0.8623, 0.9706], ["H", "4c", 0.1867, 0.8456, 0.3822], ["H", "4c", 0.2208, 0.0586, 0.094], ["Lu", "2b", 0, 0.4818, 0.5], ["C", "2a", 0, 0.5492, 0], ["C", "4c", 0.0873, 0.1008, 0.7954], ["C", "4c", 0.2378, 0.7782, 0.5399], ["O", "4c", 0.0037, 0.6335, 0.83], ["O", "4c", 0.111, 0.2695, 0.7627], ["O", "4c", 0.1478, 0.3156, 0.3708], ["O", "4c", 0.1743, 0.6672, 0.6187]], "relaxed_in": "r²SCAN", "starting_structure": "a measured one from the Crystallography Open Database"}, "ground_state": {"method": "r²SCAN", "program": "dft", "energy_above_hull_meV_per_atom": 119, "magnetic_order": "none"}, "notes_on_the_results": {"notes": ["The remaining notes are on the crystal's structure and ground state.", "Another structure of this formula, a measured one (COD 4512642) in space group C222_1, lies 7 meV per atom below the crystal."]}, "run_times": {"this_property": ["r²SCAN DFPT Raman tensors and χ⁽²⁾ with their ground state (25 atoms, 3×3×3 k-mesh, further k-points of its own for the field's response): 32 s on 16 vCPUs (Intel Xeon)."]}}